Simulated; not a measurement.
{"formula": "Sr3MnTi2O9", "space_group": "P-3m1", "property": "electronic permittivity and Born charges", "method": {"name": "HSE06 perturbation theory, with the ions held, on the structure from r²SCAN+U (U = 1.7 eV on Mn and 1.4 eV on Ti), in its magnetic order and averaged over that order's domains", "program": "dft", "known_error": "In our tests of HSE06 on 15 magnetic insulators, beside four in which it gave no value or didn't finish, the electronic permittivity was typically 6% from the measured one, and no crystal's mean error was much over 10%, except in two compounds of Eu, whose values were 20 and 51% too high."}, "notes": ["The indices and the reflectance, at normal incidence, hold well below the gap and above the vibrations, and the polarisability is by Clausius and Mossotti's relation. A single permittivity is a mean over directions, and the single index and the reflectance follow from the mean electronic permittivity. The principal indices are listed lowest first, and the birefringence is their spread.", "Tensors have x along a and y in the plane of a and b, and a Born tensor is that of the atom at its site's listed position, with a row for each direction of the field. An element's sites are numbered in the structure's order.", "The structure's stability wasn't tested in HSE06.", "The remaining notes are on the crystal's structure and ground state.", "In our tests on oxides, the gap in r²SCAN with a U missed measured ones by 0.5 eV on average, and was about as often too wide as too narrow.", "r²SCAN+U can choose the wrong magnetic order, or give one to a crystal that really has none."], "caution": "The crystal's structure or ground state is in some doubt; see the notes after the results.", "values": {"electronic_permittivity": 5.52, "refractive_index": 2.35, "principal_refractive_indices": [2.349, 2.35, 2.35], "birefringence": 0.001, "reflectance_below_the_gap": 0.162, "electronic_polarisability_Å3_per_formula_unit": 25.0, "electronic_permittivity_tensor": [[5.52, 0, 0], [0, 5.52, 0], [0, 0, 5.52]], "born_charges_e": [{"site": "Sr1", "mean": 2.54, "tensor": [[2.49, 0, 0], [0, 2.49, 0], [0, 0, 2.64]]}, {"site": "Sr2", "mean": 2.52, "tensor": [[2.55, 0, 0], [0, 2.55, 0], [0, 0, 2.47]]}, {"site": "Mn", "mean": 5.48, "tensor": [[5.56, 0, 0], [0, 5.56, 0], [0, 0, 5.34]]}, {"site": "Ti", "mean": 7.26, "tensor": [[7.22, 0, 0], [0, 7.22, 0], [0, 0, 7.35]]}, {"site": "O1", "mean": -3.24, "tensor": [[-1.96, 0, 0], [0, -4.41, -1.79], [0, -1.88, -3.34]]}, {"site": "O2", "mean": -2.98, "tensor": [[-3.65, 1.11, -1.54], [1.11, -2.37, 0.89], [-1.5, 0.87, -2.93]]}]}, "structure": {"cell": {"a": 5.473, "c": 6.705}, "sites": [["Sr", "1a", 0, 0, 0], ["Sr", "2d", "1/3", "2/3", 0.3359], ["Mn", "1b", 0, 0, 0.5], ["Ti", "2d", "1/3", "2/3", 0.8301], ["O", "3e", 0.5, 0, 0], ["O", "6i", 0.1639, 0.8361, 0.6634]], "relaxed_in": "r²SCAN+U (U = 1.7 eV on Mn and 1.4 eV on Ti)", "starting_structure": "a calculated one from the Alexandria database"}, "ground_state": {"method": "r²SCAN+U", "program": "dft", "energy_above_hull_meV_per_atom": 0, "magnetic_order": "antiferromagnetic"}, "notes_on_the_results": {"notes": ["The remaining notes are on the crystal's structure and ground state.", "A non-collinear magnetic order, of which none was calculated, is likely to be lower."]}, "run_times": {"this_property": ["HSE06 single point (30 atoms, 18 k-points, spin-polarised): 38 s on 16 vCPUs (AMD EPYC).", "HSE06 DFPT permittivity and Born charges with their ground state (30 atoms, 18 k-points, further k-points of its own for the field's response, spin-polarised): 5.8 min on 32 vCPUs (AMD EPYC).", "Together these used 3.2 vCPU-hours."]}}